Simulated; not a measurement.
{"formula": "YbNi4Cd", "space_group": "F-43m", "property": "surface energy and work function", "of": {"face": "(1 0 0)", "terminations": ["2 Ni, with Yb at 0.86 Å beneath it as cut", "Cd, with 2 Ni at 0.87 Å beneath it as cut"]}, "method": {"name": "r²SCAN on a slab", "program": "dft", "known_error": "In our r²SCAN tests on four faces of Fe and Ni, work functions were 0.25 to 1.0 eV too low, and Fe's mean surface energy matched measurement; other magnets' are untested."}, "notes": ["Its f electrons can settle in other orbitals than the crystal's, which isn't checked directly. In our tests that moved a metal's surface energy by about 0.1 J/m², and made an oxide's far too high.", "The surface stress is rough: in our test on one face of a metal, it went from 0.8 to 1.9 N/m with the mesh and the thickness.", "The moments are sizes, for each element's outermost atoms, however deep those lie. Each is within a sphere whose radius is about 0.4 of its atom's shortest bond, so a change in that bond at the face changes the value by that alone.", "The cut breaks 24.9 Ni–Cd (2.87 Å), 16.6 Ni–Ni (2.47 Å), 16.6 Yb–Ni (2.88 Å) and 8.3 Yb–Cd (3.00 Å) bonds per nm², for the two new faces together.", "The slab's two sides differ, so its energy and stress are their means, and any pair of numbers is in the order of the terminations.", "The slab is bare and stoichiometric. A learned potential (PET-OMat) chose its cut and starting positions, from which r²SCAN relaxed it, with its middle held. A reconstruction may have been missed, and no other thickness was tried.", "The values leave out spin–orbit coupling.", "The remaining notes are on the crystal's structure and ground state.", "r²SCAN binds trivalent Yb too weakly, by about 0.6 eV for each Yb atom beyond its usual error, and divalent YbCl₂ by 0.4, in our tests against measurement. It also puts Yb's filled 4f levels too high, which narrows the gap of a compound of divalent Yb or closes it.", "r²SCAN can give a metal moments that are too large, or that the real one lacks, and can choose the wrong order."], "caution": "Some of these results are doubtful; see the notes after them.", "values": {"mean_surface_energy_J_per_m2": 1.87, "work_function_eV": [4.22, 4.27], "mean_tensile_surface_stress_averaged_over_directions_N_per_m": 0.9, "outer_atoms_move_out_from_slab_middle_A": [{"Ni": -0.16}, {"Cd": -0.01}], "moment_within_spheres_of_topmost_atoms_μB": [{"Yb": 0.35}, {"Yb": 0.43}], "their_moment_within_spheres_in_the_crystal_μB": [{"Yb": 0.51}, {"Yb": 0.51}]}, "structure": {"cell": {"a": 6.938}, "sites": [["Yb", "4a", 0, 0, 0], ["Ni", "16e", 0.6243, 0.6243, 0.6243], ["Cd", "4c", 0.25, 0.25, 0.25]], "relaxed_in": "r²SCAN", "starting_structure": "a calculated one from the Materials Project", "slab": {"atoms": 36, "thickness_A": 10.4, "surface_cell": {"a": 4.91, "b": 9.81, "gamma": 90.0}}}, "ground_state": {"method": "r²SCAN", "program": "dft", "energy_above_hull_meV_per_atom": 0, "magnetic_order": "antiferromagnetic"}, "notes_on_the_results": {"notes": ["Those differ slightly, which adds to the error of any difference between the runs, and can by itself fail a check.", "The slab was started in the crystal's magnetic order, and no other was tried, but the spins of some Yb atoms near a face turned over.", "Another cut of this face gives 1.8 J/m².", "Another cut of this face gives 1.78 J/m²."]}, "run_times": {"this_property": ["The learned potential PET-OMat, first guess at the structure, which DFT may not use (12 atoms): 6 s on 4 vCPUs (AMD EPYC).", "The learned potential PET-OMat, screening and relaxations of candidate slabs, 3 runs (at most 96 atoms): from 28 s (1 face) to 1.7 min (7 faces) on 16 vCPUs (AMD EPYC), summing to 3.0 min.", "r²SCAN relaxation in a fixed cell, 6 runs (spin-polarised, cell with vacuum): from 96 s (24 atoms, 64 k-points, 4 steps) to 53 min (72 atoms, 16 k-points, 6 steps) on 16 vCPUs (Intel Xeon), summing to 2.6 h.", "r²SCAN single point, with its SCF unconverged, 2 runs (spin-polarised, cell with vacuum): 21 min (24 atoms, 144 k-points) and 3.1 h (36 atoms, 72 k-points) on 16 vCPUs (Intel Xeon).", "r²SCAN single point, 2 runs (spin-polarised, cell with vacuum): 36 min (24 atoms, 144 k-points) and 4.5 h (36 atoms, 72 k-points) on 32 vCPUs (Intel Xeon).", "r²SCAN single point, 9 runs (spin-polarised): from 4.2 min (12 atoms, 1,296 k-points) to 55 min (60 atoms, 49 k-points, cell with vacuum) on 16 vCPUs (Intel Xeon), summing to 3.5 h.", "r²SCAN single point (72 atoms, 36 k-points, spin-polarised, cell with vacuum): 32 min on 32 vCPUs (Intel Xeon).", "r²SCAN relaxation in a fixed cell, with its SCF unconverged (36 atoms, 32 k-points, spin-polarised, cell with vacuum): 94 min on 16 vCPUs (Intel Xeon).", "r²SCAN relaxation in a fixed cell (36 atoms, 32 k-points, spin-polarised, cell with vacuum, 5 steps): 4.6 h on 32 vCPUs (Intel Xeon).", "Together these used 507 vCPU-hours.", "These runs were for 7 cuts of its faces together."]}}